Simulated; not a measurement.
{"formula": "Mg3In2S6", "space_group": "R3", "property": "dielectric response", "method": {"name": "r²SCAN perturbation theory for the field, and r²SCAN+rVV10 finite displacements for the vibrations, at 0 K", "program": "dft", "known_error": "In our tests against measurements, in r²SCAN, electronic permittivities of main-group and closed-shell compounds were typically 4% too high (65 crystals), and static ones under 20 were 4% off (85, mostly measured at room temperature)."}, "notes": ["The indices and the reflectance, at normal incidence, hold well below the gap and above the vibrations, and the polarisability is by Clausius and Mossotti's relation. A single permittivity is a mean over directions, and the single index and the reflectance follow from the mean electronic permittivity. The principal indices are listed lowest first, and the birefringence is their spread.", "Tensors have x along a and y in the plane of a and b, and a Born tensor is that of the atom at its site's listed position, with a row for each direction of the field. An element's sites are numbered in the structure's order.", "The listed frequencies are harmonic, at Γ and transverse, with each degenerate set given once. Stability away from Γ wasn't calculated.", "The static permittivity is for a cell that keeps its shape, so it leaves out any part from a piezoelectric strain.", "The remaining notes are on the crystal's structure and ground state.", "The gap in r²SCAN+rVV10 is typically 20 to 30% too narrow, by our tests."], "values": {"static_permittivity": 8.03, "electronic_permittivity": 4.5, "ionic_permittivity": 3.53, "refractive_index": 2.12, "principal_refractive_indices": [2.119, 2.122, 2.122], "birefringence": 0.003, "reflectance_below_the_gap": 0.129, "electronic_polarisability_Å3_per_formula_unit": 34.4, "static_permittivity_tensor": [[7.07, 0, 0], [0, 7.07, 0], [0, 0, 9.96]], "electronic_permittivity_tensor": [[4.5, 0, 0], [0, 4.5, 0], [0, 0, 4.49]], "born_charges_e": [{"site": "Mg", "mean": 1.91, "tensor": [[1.84, -0.03, 0.28], [-0.04, 1.85, -0.01], [0.15, -0.27, 2.04]]}, {"site": "In1", "mean": 2.8, "tensor": [[2.79, 0.57, 0], [-0.57, 2.79, 0], [0, 0, 2.81]]}, {"site": "In2", "mean": 2.74, "tensor": [[2.78, -0.57, 0], [0.57, 2.78, 0], [0, 0, 2.66]]}, {"site": "S1", "mean": -1.94, "tensor": [[-1.75, -0.01, 0], [0.01, -1.75, 0], [0, 0, -2.34]]}, {"site": "S2", "mean": -1.92, "tensor": [[-1.8, 0.05, 0], [-0.05, -1.8, 0], [0, 0, -2.16]]}, {"site": "S3", "mean": -1.82, "tensor": [[-2.0, -0.07, 0], [0.07, -2.0, 0], [0, 0, -1.47]]}, {"site": "S4", "mean": -1.86, "tensor": [[-2.2, 0.61, 0.14], [0.6, -1.52, 0.35], [0.13, 0.22, -1.87]]}], "infrared_active_frequencies_cm-1": [60, 63, 87, 96, 115, 169, 179, 250, 255, 271, 291, 295, 303, 313, 315, 326, 329, 332, 372, 401], "permittivity_that_each_adds": [0.47, 0.08, 0.48, 0.01, 0.16, 0.03, 0.0, 0.06, 0.11, 0.04, 0.22, 0.3, 0.37, 0.5, 0.05, 0.13, 0.21, 0.01, 0.04, 0.24], "other_optical_frequencies_cm-1": [], "highest_polar_longitudinal_frequency_cm-1": 429}, "structure": {"cell": {"a": 6.942, "c": 19.256}, "sites": [["Mg", "9b", 0.0017, 0.321, 0], ["In", "3a", 0, 0, 0.1631], ["In", "3a", 0, 0, 0.5002], ["S", "3a", 0, 0, 0.294], ["S", "3a", 0, 0, 0.6294], ["S", "3a", 0, 0, 0.9594], ["S", "9b", 0.0149, 0.3456, 0.4613]], "relaxed_in": "r²SCAN+rVV10", "starting_structure": "a calculated one, made by putting other elements into a structure from the Materials Project or the Crystallography Open Database and relaxing it with the learned potential PET-OMat"}, "ground_state": {"method": "r²SCAN+rVV10", "program": "dft", "energy_above_hull_meV_per_atom": 78, "magnetic_order": "none"}, "notes_on_the_results": {"notes": ["Of the 3.53 that the ions add to the mean permittivity, 0.50 comes from the vibration at 313 cm⁻¹ (kinetic energy 59% S and 36% Mg), 0.48 from that at 87 cm⁻¹ (53% S and 38% In) and 0.47 from that at 60 cm⁻¹ (61% In and 33% S). The polar vibrations' mean frequency, weighted by what each adds and taken over inverse squares, is 118 cm⁻¹.", "The lowest optical vibration's kinetic energy is 61% In and 33% S, and the highest one's 54% Mg and 46% S."]}, "run_times": {"this_property": ["r²SCAN+rVV10 finite-difference Γ-point phonons with their ground state (11 atoms, 4×4×4 k-mesh): 76 s on 16 vCPUs (AMD EPYC).", "r²SCAN DFPT permittivity and Born charges with their ground state (11 atoms, 4×4×4 k-mesh, further k-points of its own for the field's response): 25 s on 16 vCPUs (AMD EPYC).", "Together these used 27 vCPU-minutes."]}}